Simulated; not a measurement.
{"formula": "Ca4SbNSe", "space_group": "Cmcm", "property": "Mössbauer parameters", "of": {"nucleus": "121Sb"}, "method": {"name": "r²SCAN+rVV10", "program": "dft", "known_error": "In our tests its isomer shifts missed 16 measured ones by 0.5 mm/s on average, and its quadrupole couplings missed 83 measured ones of various elements, three of them Sb's, by 10% in the median."}, "notes": ["The parameters are for atoms at rest. Velocities are for the γ ray of 37.13 keV. The coupling is eQVzz, for the ground level's tabulated quadrupole moment Q of −543 mb (Stone, IAEA, INDC(NDS)-0833, 2021).", "The isomer shift is against InSb, from the density at the nucleus by a straight line that is fitted to the measured shifts of 16 sites. In our tests that line put InSb itself at +0.47 mm/s, and not at zero. How well it ranks similar crystals hasn't been tested.", "Spin–orbit coupling is left out, which can move the gradients at and beside Sb. In our tests it moved some heavy elements' by next to nothing, and Bi's in Bi₂Se₃ by over half.", "The remaining notes are on the crystal's structure and ground state.", "Without spin–orbit coupling, a narrow gap in r²SCAN+rVV10 of a compound of Sb, Te, Hg or Tl can be too wide as well as too narrow."], "structure": {"cell": {"a": 6.639, "b": 15.485, "c": 6.658}, "sites": [["Ca", "4c", 0, 0.0892, 0.25], ["Ca", "4c", 0, 0.4074, 0.25], ["Ca", "8d", 0.25, 0.25, 0], ["Sb", "4c", 0, 0.6064, 0.25], ["N", "4c", 0, 0.2472, 0.25], ["Se", "4c", 0, 0.8887, 0.25]], "relaxed_in": "r²SCAN+rVV10", "starting_structure": "a calculated one from the Alexandria database"}, "values": {"sites": {"Sb": {"isomer_shift_mm_per_s": 1.86, "quadrupole_coupling_mm_per_s": 3.38, "Vzz_1e21_V_per_m2": -7.72, "asymmetry": 0.2, "Vzz_axis": "along b (towards a neighbouring Ca)"}}}, "ground_state": {"method": "r²SCAN+rVV10", "program": "dft", "energy_above_hull_meV_per_atom": 83, "magnetic_order": "none"}, "notes_on_the_results": {"notes": ["By Löwdin's projections, Sb's valence shell holds 1.54 s and 4.30 p electrons, of which the p orbital along the axis of Vzz holds 1.46 electrons, and the two across it 1.42 each on average. These counts move charge from anions to cations, so they compare only between sites with like neighbours, and to about 0.03 electron. In our tests an imbalance of under 0.2 electron followed the gradient poorly. In a few test crystals an s electron was worth about −19 mm/s of shift, and a p electron +1."]}, "run_times": {"this_property": ["r²SCAN+rVV10 single point with electric field gradients (14 atoms, 120 k-points): 27 s on 4 vCPUs (AMD EPYC).", "r²SCAN+rVV10 single point (14 atoms, 120 k-points): 35 s on 4 vCPUs (AMD EPYC).", "Together these used 4.1 vCPU-minutes."]}}